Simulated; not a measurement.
{"formula": "Rb7GdFe6O2(PO4)8", "space_group": "P-1", "property": "effective masses", "method": {"name": "r²SCAN+U without spin–orbit coupling or phonons, as the bare bands' conductivity masses, averaged over each edge's carriers at 300 K", "program": "The DFT code and BoltzTraP2 26.3.1"}, "notes": ["A carrier's mass is the harmonic mean over directions.", "The distance to the next band is the least at one k-point, among the states within 0.1 eV of the edge.", "A density-of-states mass is that of one band with both spins which would hold as many carriers.", "Spin–orbit coupling on its heavy atoms can change the masses markedly.", "The moments are held in their order, which a real crystal may have lost at 300 K. Another order, even of nearly the same energy, can halve or double a heavy mass.", "Values are capped at 50 mₑ. A heavier mass is only rough, and the interpolation's noise can make it far too light.", "These masses can depend strongly on the U, and with the same U two codes differed by a quarter in one of our tests. Real carriers in such a crystal may hop as small polarons, which are left out.", "Coordinates of k are in the reciprocal axes of the conventional cell.", "The remaining notes are on the crystal's structure and ground state.", "In our tests on oxides, the gap in r²SCAN with a U missed measured ones by 0.5 eV on average, and was about as often too wide as too narrow.", "r²SCAN+U can choose the wrong magnetic order, or give one to a crystal that really has none."], "caution": "Some of these results are doubtful; see the notes after them.", "values": {"electron_mass_mₑ": "over 50", "electron_masses_by_direction_mₑ": {"at 12° from b": "over 50", "at 14° from the normal to the bc plane": "over 50", "at 9° from c": "over 50"}, "electron_density_of_states_mass_mₑ": 17, "effective_density_of_conduction_states_at_300_K_per_cm3": 1.8e+21, "conduction_bottom_at": "zone-boundary point k = (0.5, −0.5, 0)", "distance_to_the_next_conduction_band_of_its_spin_eV": 0.08, "distance_to_the_conduction_bottom_of_the_other_spin_eV": 0.01, "hole_mass_mₑ": "over 50", "hole_masses_by_direction_mₑ": {"at 16° from c": "over 50", "at 7° from the normal to the bc plane": "over 50", "at 16° from b": "over 50"}, "hole_density_of_states_mass_mₑ": 9.8, "effective_density_of_valence_states_at_300_K_per_cm3": 7.6e+20, "valence_top_at": "zone-boundary point k = (0.5, 0, 0)", "distance_to_the_next_valence_band_of_its_spin_eV": 0.12, "distance_to_the_valence_top_of_the_other_spin_eV": 0.11}, "structure": {"cell": {"a": 9.302, "b": 9.922, "c": 10.036, "alpha": 91.93, "beta": 94.23, "gamma": 115.96}, "sites": [["Rb", "1a", 0, 0, 0], ["Rb", "2i", 0.1271, 0.9767, 0.3752], ["Rb", "2i", 0.1827, 0.44, 0.9054], ["Rb", "2i", 0.4248, 0.7911, 0.6578], ["Gd", "1g", 0, 0.5, 0.5], ["Fe", "2i", 0.3359, 0.0935, 0.754], ["Fe", "2i", 0.3426, 0.422, 0.2776], ["Fe", "2i", 0.3448, 0.8933, 0.0325], ["P", "2i", 0.0593, 0.7576, 0.7795], ["P", "2i", 0.2902, 0.3326, 0.572], ["P", "2i", 0.3029, 0.7319, 0.3053], ["P", "2i", 0.4088, 0.2309, 0.0382], ["O", "2i", 0.0789, 0.6273, 0.7104], ["O", "2i", 0.1159, 0.2674, 0.2247], ["O", "2i", 0.126, 0.7837, 0.9286], ["O", "2i", 0.1504, 0.9021, 0.705], ["O", "2i", 0.1636, 0.392, 0.5536], ["O", "2i", 0.2046, 0.7099, 0.4255], ["O", "2i", 0.215, 0.1754, 0.6268], ["O", "2i", 0.2403, 0.8036, 0.1968], ["O", "2i", 0.2842, 0.5793, 0.2465], ["O", "2i", 0.3155, 0.2167, 0.8993], ["O", "2i", 0.3206, 0.0849, 0.1081], ["O", "2i", 0.3455, 0.3122, 0.4335], ["O", "2i", 0.4067, 0.3651, 0.1174], ["O", "2i", 0.414, 0.7331, 0.9712], ["O", "2i", 0.4327, 0.0075, 0.8764], ["O", "2i", 0.4297, 0.4415, 0.6695], ["O", "2i", 0.4816, 0.8366, 0.3546]], "relaxed_in": "r²SCAN+U (U = 2.5 eV on Fe)", "starting_structure": "a calculated one from the Materials Project"}, "ground_state": {"method": "r²SCAN+U", "program": "dft", "energy_above_hull_meV_per_atom": 0, "magnetic_order": "ferrimagnetic", "kind_of_order_is_decided_in_this_method": false}, "notes_on_the_results": {"notes": ["The conduction band comes within 0.02 eV of its bottom at the zone-boundary point k = (0, 0.5, 0) too.", "Electrons, whose edge lies at the zone-boundary point k = (0.5, −0.5, 0): 830 mₑ at 12° from b, 2000 at 14° from the normal to the bc plane and 3400 at 9° from c, with a harmonic mean of 1500. Their band comes within 0.02 eV of that edge at the zone-boundary point k = (0, 0.5, 0), where the gap counts as direct. Their density-of-states mass, that of one band with both spins which would hold as many carriers as all their valleys do, is 17.2 mₑ. At the edge's own wavevector, the next band of its spin lies 0.09 eV higher. Among the states within 0.1 eV of the edge, that vertical distance falls to about 0.08 eV. The other spin's edge lies about 0.01 eV higher.", "The valence band comes within 0.02 eV of its top at the zone-boundary point k = (0, 0.5, 0) too.", "Holes, whose edge lies at the zone-boundary point k = (0.5, 0, 0): 51 mₑ at 16° from c, 130 at 7° from the normal to the bc plane and 400 at 16° from b, with a harmonic mean of 100. Their band comes within 0.02 eV of that edge at the zone-boundary point k = (0, 0.5, 0), where the gap counts as direct. Their density-of-states mass, that of one band with both spins which would hold as many carriers as all their valleys do, is 9.76 mₑ. At the edge's own wavevector, the next band of its spin lies 0.16 eV lower. Among the states within 0.1 eV of the edge, that vertical distance falls to about 0.12 eV. The other spin's edge lies about 0.11 eV lower.", "The remaining notes are on the crystal's structure and ground state.", "The magnetic order is undecided, since the lowest states are too close to rank with confidence."], "on_the_method": {"known_error": "We have no test on magnets or on bands as narrow as its electrons' and holes', whose masses depend strongly on the functional and the U, and whose real carriers often hop as small polarons."}}, "run_times": {"this_property": ["r²SCAN+U single point with band energies, 6 runs (56 atoms, 48 k-points, spin-polarised): from 3.1 min (bands at 66 k-points) to 11 min (bands at 160 k-points) on 16 vCPUs (AMD EPYC), summing to 42 min.", "BoltzTraP2, band interpolation and Boltzmann transport (56 atoms, 26 bands, 62 irreducible k-points): 5 s on 4 vCPUs (AMD EPYC).", "Together these used 11 vCPU-hours."]}}